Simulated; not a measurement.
{"formula": "Hf", "space_group": "P6_3/mmc", "property": "phonon-limited electrical resistivity", "method": {"name": "Harmonic phonons and their coupling to the electrons by linear response in r²SCAN, without spin–orbit coupling, and then the Boltzmann equation, whose result our own script scales to the converged plasma energy", "program": "dft", "known_error": "In our tests it gave 0.8 to 1.4 times the measured resistivities of 15 elements, and over twice that of Cd."}, "notes": ["The mesh of phonons stands for a supercell 13 Å wide. The electrons' smearing of 0.4 eV, with which the phonons were calculated, can hide a weak charge-density wave.", "The resistivity that is given without an axis is the inverse of the conductivity's mean over directions, the mean free path is a mean too, and the plasma energy a root mean square.", "In our tests on 20 superconductors, λ in r²SCAN was typically 1.5 times the value inferred from experiment."], "caution": "The crystal's structure or ground state is in some doubt; see the notes after the results.", "structure": {"cell": {"a": 3.198, "c": 5.047}, "sites": [["Hf", "2c", "1/3", "2/3", 0.25]], "relaxed_in": "r²SCAN", "starting_structure": "a measured one from the Crystallography Open Database"}, "values": {"resistivity_300K_microohm_cm": 28, "resistivity_by_axis_300K_microohm_cm": {"a": 29, "c": 27}, "resistivity_rise_300K_percent_per_K": 0.35, "resistivity_77K_microohm_cm": 5.7, "resistivity_of_8nm_wire_along_best_of_three_axes_300K_microohm_cm": 44, "current_weighted_mean_free_path_300K_nm": 5.3, "drude_lifetime_300K_fs": 9.4, "electronic_thermal_conductivity_by_wiedemann_franz_300K_W_per_m_K": 26, "plasma_energy_eV": 4.3, "root_mean_square_fermi_speed_1e6_m_per_s": 0.51, "states_of_both_spins_at_fermi_level_per_eV_per_atom": 0.6, "electron_phonon_coupling_lambda": 0.4, "transport_electron_phonon_coupling": 0.44, "phonon_energy_below_which_half_of_the_transport_coupling_lies_meV": 11}, "measured": ["The measured resistivity is 33.1 μΩ cm, at 293 K (quoted by Wikipedia).", "A measured resistivity includes scattering by defects, and in a magnet by spins.", "Measured: electron–phonon coupling constant 0.34 (by McMillan's formula).", "Measured: electron–phonon coupling constant 0.34 (empirical, from tunnelling, Tc and specific heat).", "Measured: resistivity 30 μΩ cm (hcp, 293 K).", "Measured: resistivity 32 μΩ cm (hexagonal, single crystal, in the basal plane, 273 K).", "Measured: resistivity 32.7 μΩ cm (hexagonal, single crystal, along c, 273 K).", "Measured: resistivity 29.4 μΩ cm (273 K)."], "ground_state": {"method": "r²SCAN", "program": "dft", "energy_above_hull_meV_per_atom": 0, "magnetic_order": "none"}, "notes_on_the_results": {"notes": ["In μΩ cm, the resistivity is 1207 times the transport coupling, λ_tr, over the square of the plasma energy in eV, times 0.98 for how fully 300 K excites the phonons, and times 0.99 for the rest: the current favours the states that scatter least, and the bands change within kT of the Fermi level. The rise with temperature and the value at 77 K are by Ziman's formula, which at 77 K lay 10 to 80% above the full Boltzmann equation in our tests.", "The wire is a square one along c, the best of three directions at right angles, whose walls scatter every electron diffusely.", "The mean free path isn't scaled to the converged plasma energy, and its convergence with the mesh for the Fermi surface wasn't checked. With an eighth of the points on the mesh for the Fermi surface, the resistivity comes out within 1%, and the wire's differs by 1%. The full mesh's density of states is within 3% of the converged one. The phonons' own mesh wasn't refined. The phonons were calculated directly at only some of the wavevectors that would double the primitive cell, so an instability there could be missed. They are only interpolated at q = (0, 0, 0.5) and q = (0.5, 0, 0.5) in the reciprocal axes of the cell that is given.", "The remaining notes are on the crystal's structure and ground state.", "Learned potentials relaxed some other structures of this formula and put them higher, and DFT didn't calculate them, so one may still be lower."]}, "run_times": {"this_property": ["r²SCAN single point (2 atoms, 245 k-points): 3 s on 4 vCPUs (AMD EPYC).", "r²SCAN relaxation, 2 runs (2 atoms, 4 steps): 20 s (2,560 k-points) and 41 s (5,733 k-points) on 4 vCPUs (AMD EPYC).", "r²SCAN DFPT electron–phonon coupling with its ground state, Boltzmann resistivity and Eliashberg equations (2 atoms, 1,296 k-points, 48-point q-mesh, 24,576-point fine k- and q-mesh): 12 min on 16 vCPUs (AMD EPYC).", "Together these used 3.2 vCPU-hours."]}}